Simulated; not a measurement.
{"formula": "Li2UNb3N6", "space_group": "C2/m", "property": "relaxed structure and formation energy", "method": {"name": "r²SCAN", "program": "dft", "known_error": "On compounds of Pa to Cm in our tests, with or without rVV10, it missed over 50 measured formation enthalpies by 0.07 to 0.08 eV per atom and 147 volumes by 2.2% on average. Its competing phases and elements may have used any of our builds. Put on one zero, their energies agreed within 0.13 meV per atom in nine of ten, but about one magnetic run in fifty ended in another state."}, "notes": ["A learned potential took the relaxation's first steps, and DFT finished it. No distortion of lower symmetry was looked for, except any that an order of spins or orbitals brings, so the crystal may be unstable against one.", "The values with spin–orbit coupling rest on a further run, with no atom moved. All the others leave it out. With Pa to Cm we haven't tested the coupling's effect on the formation energy against measurement, and it can differ much between functionals and between programs.", "The hull is built from a list of measured and predicted phases of these elements, in the same method. Most of those were relaxed by a learned potential and then loosely by DFT, which in a few left the potential's cell as it was.", "In our tests the cohesive energies of 22 transition metals missed by 0.4 eV per atom on average, and a compound carries its elements' errors in proportion.", "In our tests the cohesive energies of Th to Cm missed by up to 1 eV per atom.", "The states at the Fermi level are averaged over about 0.1 eV.", "A label such as Nb1 counts that element's sites, in the structure's order.", "The formation energy is relative to bcc Li, α-U, bcc Nb and N₂ molecules.", "Our list of phases has no other structure of this formula, so none was compared.", "In our tests against measurement, r²SCAN bound U₂N₃ too strongly, by 0.12 to 0.15 eV per atom, though it had UN's formation energy right.", "Uranium has no stable isotope, so this crystal is radioactive.", "DFT can miss strong correlation in the 5f bands of uranium, so the real states at the Fermi level may be quite different."], "values": {"formation_energy_eV_per_atom": -1.336, "energy_above_hull_meV_per_atom": 28, "cohesive_energy_eV_per_atom": 6.06, "band_gap_eV": 0.0, "states_at_fermi_level_per_eV_per_atom": 0.27, "unenhanced_sommerfeld_coefficient_mJ_per_K2_per_mol_of_atoms": 0.64, "density_g_per_cm3": 7.83, "volume_Å3_per_atom": 10.86, "magnetic_order": "none", "formation_energy_with_spin_orbit_eV_per_atom": -1.353, "band_gap_with_spin_orbit_eV": 0.0, "states_at_fermi_level_with_spin_orbit_per_eV_per_atom": 0.28, "dimensions_of_bonding": 3, "is_polar": false, "nearest_neighbours_Å": {"Nb–N": 2.11, "Li–N": 2.21, "U–N": 2.22}, "neighbours": {"Li": "6 N (2 at 2.21, 2 at 2.26 and 2 at 2.32 Å) [LiN₆ octahedron, angles 86 to 96°]", "U": "6 N (2 at 2.22 and 4 at 2.24 Å), 6 Li (4 at 3.09 and 2 at 3.10 Å) and 6 Nb (2 at 3.20 and 4 at 3.24 Å) [UN₆ octahedron, angles 86 to 94°]", "Nb1": "6 N (2 at 2.17 and 4 at 2.20 Å), 6 Nb (2 at 2.94 and 4 at 3.17 Å), 4 Li at 3.16 Å and 2 U at 3.20 Å [NbN₆ octahedron]", "Nb2": "6 N (2 at 2.11, 2 at 2.18 and 2 at 2.26 Å), 6 Nb (3 at 2.94, 2 at 3.17 and 1 at 3.41 Å), 4 Li (2 at 3.09 and 2 at 3.21 Å) and 2 U at 3.24 Å [NbN₆ octahedron, angles 82 to 97°]", "N1": "3 Nb (1 at 2.17 and 2 at 2.26 Å), 1 U at 2.22 Å and 2 Li at 2.32 Å", "N2": "3 Nb (1 at 2.11, 1 at 2.18 and 1 at 2.20 Å), 2 Li at 2.21 and 2.26 Å and 1 U at 2.24 Å"}, "shortest_distances_of_other_pairs_Å": {"Li–Li": 3.09}, "lowest_mixture_of_other_formulas": [{"formula": "LiNb3N4", "space_group": "Pnnm", "share_of_atoms": 0.667, "formation_energy_eV_per_atom": -1.334, "structure_is_from": "our own calculations"}, {"formula": "LiUN2", "space_group": "I4_1/amd", "share_of_atoms": 0.333, "formation_energy_eV_per_atom": -1.425, "structure_is_from": "the Materials Project"}], "energy_above_that_mixture_meV_per_atom": 28}, "structure": {"cell": {"a": 5.339, "b": 9.286, "c": 5.518, "beta": 107.66}, "sites": [["Li", "4g", 0, 0.3334, 0], ["U", "2a", 0, 0, 0], ["Nb", "2d", 0, 0.5, 0.5], ["Nb", "4h", 0, 0.1837, 0.5], ["N", "4i", 0.2342, 0, 0.7284], ["N", "8j", 0.2485, 0.3348, 0.744]], "relaxed_in": "r²SCAN", "before_relaxation": {"source": "a calculated one from the Alexandria database", "space_group": "C2/m", "cell": {"a": 5.362, "b": 9.337, "c": 5.563, "beta": 107.61}, "sites": [["Li", "4g", 0, 0.3337, 0], ["U", "2a", 0, 0, 0], ["Nb", "2d", 0, 0.5, 0.5], ["Nb", "4h", 0, 0.1832, 0.5], ["N", "4i", 0.2343, 0, 0.7323], ["N", "8j", 0.2494, 0.3354, 0.7464]]}}, "notes_on_the_results": {"notes": ["Through its 6 N, Li shares edges with 3 Li, 3 U and 6 Nb, and corners with 6 Nb. Through its 6 N, U shares edges with 6 Li and 6 Nb, and corners with 6 Nb. Through its 6 N, each Nb shares edges with 4 Li, 2 U and 6 Nb, and corners with 4 Li and 2 U.", "No lower state came from starting with parallel or opposed spins."]}, "run_times": {"relaxation_and_ground_state": ["The learned potential PET-OMat, first guess at the structure, which DFT may not use (12 atoms): 7 s on 4 vCPUs (AMD EPYC).", "r²SCAN single point, 4 runs (12 atoms): from 10 s to 13 s (both of those: 294 k-points, light settings) on 4 vCPUs (AMD EPYC), summing to 46 s.", "r²SCAN single point, 8 runs: from 5 s (12 atoms, 294 k-points, spin-polarised, light settings) to 17 s (24 atoms, 144 k-points, spin-polarised, light settings) on 16 vCPUs, summing to 73 s.", "r²SCAN relaxation (12 atoms, 288 k-points, 8 steps): 42 s on 16 vCPUs (Intel Xeon).", "r²SCAN single point with band energies (12 atoms, 360 k-points, bands at 452 k-points): 8 s on 16 vCPUs (AMD EPYC).", "r²SCAN single point with density of states (12 atoms, 180 k-points, 1,440-point k-mesh for the density of states): 12 s on 16 vCPUs (Intel Xeon).", "r²SCAN+SOC single point with density of states (12 atoms, 180 k-points, 1,440-point k-mesh for the density of states): 21 s on 16 vCPUs (AMD EPYC).", "Together these used 45 vCPU-minutes."]}}